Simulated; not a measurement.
{"material": "amorphous As₃₄S₃₄Se₃₂", "nominal_atomic_percent": {"As": 34.0, "S": 34.0, "Se": 32.0}, "how_its_cells_were_made": "A learned potential (a NEP) cooled 6 melts of about 100 atoms (starting temperature 1200 K) at 0.7 K/ps, under 0.3 GPa, and another, PET-MAD, annealed them. VASP, in r²SCAN+rVV10 without spin, then relaxed each glass's atoms and volume at 0 K. The melts were cooled under a load, which was chosen to bring six trial glasses near their measured densities. So fast a quench leaves more disorder than a real glass has, and the composition may really crystallise or unmix.", "cell": "Number 3 of 6. One cell's values scatter about the glass's.", "atoms_in_the_cell": {"As": 34, "S": 34, "Se": 32}, "structure": {"method": "A learned potential's quench, last relaxed in r²SCAN+rVV10 by our DFT code.", "cubic_cell_side_angstrom": 14.051, "positions_angstrom": {"As": [[8.73, 1.94, 9.28], [10.29, 9.6, 11.62], [7.51, 10.74, 13.76], [2.74, 11.27, 9.58], [12.65, 6.03, 9.17], [8.55, 13.7, 11.79], [7.76, 5.97, 5.57], [9.13, 12.44, 4.82], [3.31, 10.8, 6.1], [12.03, 5.17, 3.78], [0.77, 5.5, 5.53], [5.0, 7.78, 5.17], [7.67, 1.77, 12.8], [3.47, 4.79, 3.27], [3.59, 1.7, 1.79], [4.9, 4.37, 8.35], [2.03, 14.04, 11.76], [2.12, 10.89, 12.81], [13.67, 11.61, 4.64], [9.79, 3.22, 6.26], [11.35, 9.86, 2.54], [6.48, 13.78, 1.59], [11.73, 2.32, 1.07], [4.43, 2.14, 5.51], [1.96, 13.82, 4.43], [0.85, 0.62, 8.31], [9.1, 4.6, 0.28], [7.62, 10.21, 9.87], [0.7, 10.59, 1.47], [0.31, 8.85, 10.22], [6.31, 6.07, 11.07], [12.44, 2.66, 10.11], [9.82, 10.0, 6.73], [2.86, 6.96, 9.38]], "S": [[1.69, 2.59, 0.94], [7.56, 0.05, 9.75], [2.78, 13.72, 2.25], [11.11, 4.48, 9.72], [0.22, 11.43, 6.89], [5.4, 4.84, 1.93], [3.47, 9.89, 11.3], [12.31, 9.82, 4.65], [3.56, 13.26, 10.26], [4.95, 10.0, 4.7], [5.91, 3.94, 10.36], [8.26, 8.59, 11.4], [7.25, 5.48, 13.56], [10.87, 1.45, 5.33], [3.63, 13.07, 5.76], [11.7, 0.59, 13.6], [0.74, 7.5, 6.64], [9.72, 11.08, 9.97], [6.74, 12.48, 12.45], [0.2, 0.18, 10.45], [4.67, 4.39, 5.2], [1.46, 10.55, 3.62], [2.16, 1.93, 5.06], [8.23, 1.79, 7.05], [8.87, 10.18, 4.67], [13.02, 3.81, 13.89], [2.75, 4.74, 8.98], [10.59, 7.01, 3.61], [11.07, 7.65, 9.1], [2.65, 7.88, 7.23], [12.58, 5.4, 5.99], [12.34, 5.58, 0.58], [9.84, 12.27, 6.97], [2.33, 9.37, 0.45]], "Se": [[12.51, 9.24, 8.6], [11.86, 12.3, 2.28], [9.88, 10.93, 13.64], [6.8, 12.92, 5.22], [13.71, 2.7, 8.03], [4.52, 0.98, 13.6], [10.6, 6.28, 13.44], [0.17, 6.07, 3.26], [13.11, 8.88, 1.24], [9.93, 7.08, 5.7], [13.11, 13.24, 7.43], [8.31, 1.11, 0.96], [3.2, 7.17, 3.61], [12.89, 2.15, 4.69], [4.48, 2.02, 7.94], [7.67, 9.25, 7.66], [6.9, 7.25, 3.76], [2.2, 4.69, 0.5], [13.91, 10.54, 11.86], [4.62, 4.58, 13.9], [13.0, 13.03, 0.3], [13.57, 6.88, 11.31], [7.38, 11.59, 2.0], [10.9, 0.87, 9.55], [5.23, 7.4, 9.24], [8.53, 4.03, 4.35], [6.89, 0.68, 3.78], [3.3, 2.05, 11.9], [4.63, 10.91, 8.15], [4.36, 6.56, 12.55], [13.22, 1.14, 2.62], [9.73, 2.99, 12.57]]}}, "density": {"method": "The volume that VASP's r²SCAN+rVV10 gave after the learned potential's quench.", "known_error": "It was about 4% under the measured density in 32 chalcogenide glasses and films.", "g_per_cm3": 3.69}, "thermal_conductivity": {"method": "Calculated by the harmonic theory of Allen and Feldman, in r²SCAN+rVV10 without spin, by our plane-wave PAW DFT code. That relaxed the cell's atoms again at its volume, to 0.003 eV/Å, and found its force constants by perturbation theory, at 300 eV and Γ. They were interpolated to 4×4×4 wavevectors, with the long-ranged forces of the Born charges. A mode's diffusivity sums its couplings to the others by the heat flux, and we gave that sum's delta function a Gaussian's standard deviation of 0.47 meV, which is four spacings of the lower half of the modes. The modes have Bose–Einstein statistics, and the structure is frozen at every temperature. Anharmonicity, the long free paths of sound waves, any electrons' heat and a film's interfaces are left out.", "known_error": "It usually reads low, and it failed its check on changes. For about 35 chalcogenide glasses and films at room temperature, it gave a median of about 0.75 of the measured value, and 0.6 to 1.15 for eight in ten. Most bulk selenides read about 0.7, as did Ge₂Sb₂Te₅, the best-measured film, while one laboratory's films and two Te-rich glasses mostly read high. It followed the changes among bulk Ge–Ga–Se glasses, but among like tellurides it did worse than assuming none. Other temperatures are unchecked, and many such glasses soften or crystallise below 600 K.", "cautions": ["Some of these results are doubtful; see the notes after them."], "at_300_k_w_per_m_k": 0.17, "along_x_y_and_z_at_300_k_w_per_m_k": [0.142, 0.17, 0.198], "by_temperature_w_per_m_k": {"100 K": 0.15, "150 K": 0.161, "200 K": 0.166, "250 K": 0.169, "300 K": 0.17, "400 K": 0.172, "500 K": 0.173, "600 K": 0.173}, "notes_on_the_results": {"cautions": ["In this cell, some interpolated modes away from Γ are imaginary, and are left out."]}}, "dielectric_response": {"method": "Perturbation theory in r²SCAN+rVV10 by our DFT code, on one shifted k-point, with the ions' part from the harmonic modes at Γ. One soft mode can dominate that part in a cell.", "known_error": "These weren't checked against measurements, and defect levels in a quenched cell's gap can inflate them. In 99 chalcogenide cells the electronic constant was a median 6% above that of a method in VASP, and the static one 9%.", "electronic_dielectric_constant": 7.42, "static_dielectric_constant": 11.0, "mean_born_charges_e": {"As": 1.92, "S": -1.21, "Se": -0.75}}, "run_times": ["r²SCAN+rVV10 relaxation, perturbation theory with a field and Allen–Feldman sums in our DFT code (100 atoms): 1,190 s on 16 vCPUs (AMD EPYC)."]}